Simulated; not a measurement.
{"property": "XPS core-level shifts at a defect", "host": "zinc-blende GaAs", "formula": "GaAs", "space_group": "F-43m", "defect": "Cu on a site of Ga next to a vacancy of As", "symbol": "Cu_Ga–v_As(+1)", "charge": 1, "series": ["Core-level shifts of Cu in zinc-blende GaAs", "Core-level shifts of the host's atoms around a guest on a site of Ga next to a vacancy of As in zinc-blende GaAs"], "method": "Every value is calculated by DFT, and not measured, in the plane-wave PAW program VASP 6.6.1. The cell has 216 sites, on a lattice from r²SCAN in our DFT code, with one mean-value k-point, a cutoff of 410 eV, a finer grid for the density than usual and the PAW files As_GW, Cu and Ga_GW. The Ga that gets a hole has Ga_d_GW instead, whose d shell is in the valence, both with the hole and without, but not in the relaxation or the table of atoms. The start is the lowest state of this charge in an earlier search of many sites, shapes and spins, in r²SCAN and HSE06. Its relaxation is in the meta-GGA r²SCAN, as a closed shell. That state's bonds, charges and core levels are used to choose at most three atoms, within 5.5 Å of the defect. On that structure, r²SCAN, the screened hybrid HSE06 and the GGA PBEsol give each one's binding energy as the difference of two total energies (ΔSCF), without and with a whole core hole. Its electron leaves the cell, the valence electrons relax, and the atoms and the other core electrons are held. The hole has no spin, and there is no spin–orbit coupling. Such an energy holds a constant of the PAW file, so only its shift is given, from a reference in the same supercell. Our own code aligns each cell with the perfect one by its far atoms' core levels, and takes out the potential of a charged defect's images, as Kumagai and Oba's point charges (Phys. Rev. B 89, 195205) in the crystal's calculated static permittivity. Bader charges are from critic2, with the smooth valence density summed in the whole density's basins, so they can differ from all-electron ones. The warm-ups start from neutral atoms' density, which in a charged cell draws a harmless warning from VASP's mixer (BRMIX).", "definitions": "A positive shift is to a higher binding energy. It's that between two peaks of one sample, with one Fermi level, in the limit of few defects. A defect that moves the Fermi level also moves all the peaks together, which isn't counted. A charged defect's own potential is counted, with no screening by free carriers or by a nearby defect of the other sign. The initial-state part is from the Kohn–Sham core level in the ground state, and the screening part is the rest, which is negative where the electrons screen the hole better than at the reference. The final state is the one that an SCF with a closed shell reached, and there are no satellites, widths or intensities. Few atoms lie beside a dilute defect, so a shift doesn't show that its peak could be seen. A small v is a vacancy.", "lab_check": "This method missed its lab check, whose mark was a mean miss of 25%. On 36 shifts of a host's atom with one or two known bonds changed, r²SCAN's mean miss was 0.63 eV, or 56% of the measured shifts' mean size (59% in HSE06 and 52% in PBEsol). Of the 34 that were measured at 0.3 eV or more, it gave 33 the right sign and 1 almost no shift, but it gave the smaller shift of Si–H in silicon the wrong sign. All are lines of O, C, Si, Ge or As, so no metal's line was checked, and none was measured at a lone defect in a bulk crystal. They are of the same bond at a surface, at an interface or in a film, where its strain, screening and charge differ. Our shift was too large in 13 of the 14 where our defect was charged (mostly O–H), and too small in 15 of the 22 where it was neutral. On 6 shifts between two forms of a guest, mostly in heavily doped or implanted samples, r²SCAN's mean miss was 2.55 eV (89%), with every sign right. Most of that miss is from two shifts in SiO₂ between forms of opposite charge, which it made about 2.5 times too large.", "known_error": "In our tests in r²SCAN, a cell about twice as large moved 35 shifts at 16 charged defects by a mean 0.02 eV (1.5% of their mean size) and at most 0.08, and 12 shifts at 6 neutral ones by a mean 0.04 eV (6%) and at most 0.15, at a deep defect in silicon. A cutoff of 600 eV with harder PAW files for the light elements moved 20 shifts by a mean 0.01 eV (0.7%). Like atoms' core levels in the perfect cells differ by up to 0.04 eV, and mostly by under 0.01, so a shift of under 0.1 eV means little. Searching 61 defects again, with three times the random moves, found a lower state at 7 of their 183 stable charges (4%).", "notes": ["With one k-point, atoms that should be alike beside a deep defect in silicon can differ in their places and shifts, and the most shifted of them is the one given. This host's narrow gap probably gives it the same error.", "This PAW file for As freezes the shallow 3d shell that holds the hole, which can put its shifts off, above all beside O or F. "], "lines": [{"line": "Cu 2p", "atom": "Cu1", "which": "the defect's own Cu", "neighbours_in_r²SCAN": "3 As at 2.30 Å", "Bader_charge_in_r²SCAN_e": 0.16, "against": "the line of Cu_Ga(-2) in the same crystal", "shift_eV": {"r²SCAN": 0.88, "HSE06": 0.93, "PBEsol": 0.77}, "agreement_between_methods": "The three methods agree on the sign. They span 0.16 eV, or 19% of their mean size.", "parts_in_r²SCAN_eV": {"initial_state": 0.58, "screening": 0.3}, "alignment_and_images_included_in_r²SCAN_eV": 0.46, "reference_sites_in_r²SCAN": [{"neighbours": "4 As at 2.35 to 2.36 Å", "Bader_charge_e": 0.18}]}, {"line": "As 3d", "atom": "As4", "which": "the As whose bonds the defect changes most, or one of several such, which is on or near a site of its own, 2.3 Å from the nearest part of the defect", "neighbours_in_r²SCAN": "1 Cu at 2.30 Å and 3 Ga at 2.41 to 2.44 Å", "Bader_charge_in_r²SCAN_e": -0.6, "against": "the line of As in the perfect crystal", "shift_eV": {"r²SCAN": -0.29, "HSE06": -0.32, "PBEsol": -0.25}, "agreement_between_methods": "The three methods agree on the sign. They span 0.07 eV, or 24% of their mean size.", "parts_in_r²SCAN_eV": {"initial_state": -0.31, "screening": 0.02}, "alignment_and_images_included_in_r²SCAN_eV": 0.11, "reference_sites_in_r²SCAN": [{"neighbours": "4 Ga at 2.45 Å", "Bader_charge_e": -0.67}]}, {"line": "Ga 2p", "atom": "Ga7", "which": "the Ga whose bonds the defect changes most, or one of several such, which is on or near a site of its own, 3.0 Å from the nearest part of the defect", "neighbours_in_r²SCAN": "3 As at 2.39 to 2.40 Å", "Bader_charge_in_r²SCAN_e": 0.62, "against": "the line of Ga in the perfect crystal", "note": "With the hole the lowest empty level lies only 0.12 eV in r²SCAN and 0.06 eV in PBEsol above the highest filled one, at this k-point. So some charge may have fallen towards that hole, or another final state may lie close by, and this shift is less sure.", "shift_eV": {"r²SCAN": 0.8, "HSE06": 0.9, "PBEsol": 0.73}, "agreement_between_methods": "The three methods agree on the sign. They span 0.17 eV, or 21% of their mean size.", "parts_in_r²SCAN_eV": {"initial_state": 0.87, "screening": -0.07}, "alignment_and_images_included_in_r²SCAN_eV": 0.1, "reference_sites_in_r²SCAN": [{"neighbours": "4 As at 2.45 Å", "Bader_charge_e": 0.67}]}], "structure_in_r²SCAN": {"shape": "One Cu lies 0.42 Å from a 4-fold site of Ga, with 3 As at 2.30 Å. A 4-fold site of As is empty, 2.87 Å from the Cu.", "largest_force_eV_per_Å": 0.02, "triplet_above_the_closed_shell_at_this_structure_and_k_point_eV": 0.93, "nearest_and_most_shifted_atoms": {"columns": "atom, x, y and z (Å from the defect's middle), Bader charge (e), and initial-state shift (eV; As 3d, Cu 2p and Ga 2p) from its own site in the perfect crystal, or for one of the defect's own atoms from its reference. The initial-state shifts of Ga are rough here, with the d shell frozen, which has moved them by up to 0.6 eV, or more than their size", "rows": ["Cu1 -0.830 0.829 0.830 +0.16 +0.58", "As2 0.826 1.957 1.951 -0.60 -0.30", "As3 -1.956 -0.826 1.952 -0.60 -0.30", "As4 -1.953 1.954 -0.827 -0.60 -0.31", "Ga5 2.526 0.921 -2.527 +0.61 +0.90", "Ga6 -0.921 -2.525 -2.527 +0.61 +0.90", "Ga7 2.531 -2.530 0.921 +0.62 +0.93", "Ga8 -3.385 3.386 0.539 +0.66 -0.03", "Ga9 -3.387 0.538 3.387 +0.66 -0.04", "Ga10 -0.537 3.388 3.387 +0.66 -0.04", "Ga11 -0.654 -2.199 3.447 +0.67 +0.02", "Ga12 2.199 0.655 3.447 +0.67 +0.02", "Ga13 -3.447 0.654 -2.201 +0.67 +0.01", "Ga14 -0.653 3.448 -2.201 +0.67 +0.01", "Ga15 -3.448 -2.203 0.653 +0.67 +0.02", "Ga16 2.204 3.449 0.654 +0.67 +0.02", "As17 0.848 -3.672 -3.672 -0.66 +0.48", "As18 3.673 -0.848 -3.672 -0.66 +0.48", "As19 3.678 -3.677 -0.849 -0.67 +0.48", "As20 3.689 2.054 -0.776 -0.65 +0.39", "As21 -2.054 -3.688 -0.776 -0.65 +0.39"]}, "references": {"Cu_Ga(-2)": "One Cu lies on a 4-fold site of Ga, with 4 As at 2.35 to 2.36 Å."}, "primitive_cell_Å": ["2.8340 -2.8341 0.0000", "-2.8340 0.0000 -2.8340", "2.8340 2.8341 0.0000"], "supercell_matrix": [[3, 6, 3], [3, 0, 3], [3, 0, -3]], "nearest_image_Å": 17}, "run_times": ["r²SCAN relaxation in VASP, with core levels and a triplet's single point, 2 runs (215 to 216 atoms): 2,448 to 2,757 s each on 16 vCPUs (AMD EPYC).", "r²SCAN relaxation of the perfect cell in VASP, with core levels (216 atoms): 655 s on 16 vCPUs (AMD EPYC).", "r²SCAN single point in VASP, and its Bader charges in critic2, 3 runs (215 to 216 atoms): 976 to 1,359 s each on 16 vCPUs (AMD EPYC, Intel Xeon).", "r²SCAN single points without a core hole and with each, in VASP, from a semilocal warm-up, 5 runs (215 to 216 atoms): 730 to 2,038 s each on 16 vCPUs (AMD EPYC).", "HSE06 single point without a core hole, in VASP, from a semilocal warm-up, 5 runs (215 to 216 atoms): 1,531 to 3,546 s each on 16 vCPUs (AMD EPYC).", "HSE06 single point with a core hole, in VASP, from a semilocal warm-up, 6 runs (215 to 216 atoms): 1,321 to 2,650 s each on 16 vCPUs (AMD EPYC, Intel Xeon).", "PBEsol single points without a core hole and with each, in VASP, from a semilocal warm-up, 5 runs (215 to 216 atoms): 564 to 1,201 s each on 16 vCPUs (AMD EPYC, Intel Xeon).", "PBEsol single point without a core hole, in VASP, from a semilocal warm-up (216 atoms): 140 s on 16 vCPUs (Intel Xeon)."]}